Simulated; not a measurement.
{"series": "The ions of Pd(OH)X, in the gas", "what_changes": "the ligand X", "about": "These values are gathered from the members' own records, and the series may have further members that aren't given here. A pair of members is compared in the methods that have both. The methods disagree on it if two put it in opposite orders, each by more than any stated margin, and it's otherwise too close to tell if one is within that margin. Signs are counted likewise. A percentage is null where the mean size is within the margin. Agreement between methods doesn't show that they're right.", "quantities": [{"quantity": "the vertical ionisation energy, in eV", "methods_and_checks": ["Single points in PySCF, in a triple-zeta basis with diffuse functions (quadruple zeta for CCSD(T)), on ωB97X-D3(BJ) structures, with a shared spin–orbit shift and, unless the value is vertical, zero-point energy. A member may never have been made. The check that follows covers only the members that are marked as within it. On 24 measured vertical ionisation energies of transition metals' compounds (d⁰ and d¹⁰ halides and oxides, metallocenes and two carbonyls), ωB97M-V is off by a mean of 0.22 eV (2.3%), which passes the limit of 5% that was set beforehand, as do its trends."], "members": [{"member": "PdCp(OH) (X = Cp)", "note": "The methods disagree on the spin of PdCp(OH): the singlet is lower in B2GP-PLYP-D3(BJ), by up to 0.06 eV. The relaxed PdCp(OH) is taken as the triplet in every method. In the reference determinant of CCSD(T), PdCp(OH)⁺ at the neutral's structure is a mixture of spins (⟨S²⟩ is 0.92, against 0.75 for a pure doublet), which makes CCSD(T) less sure.", "ωB97M-V": 7.78, "PBE0-D3(BJ)": 7.63, "r²SCAN-D4": 7.46, "B2GP-PLYP-D3(BJ)": 7.35, "CCSD(T)": 7.63}, {"member": "Pd(allyl)(OH) (X = allyl, allyl)", "ωB97M-V": 8.43, "PBE0-D3(BJ)": 8.35, "r²SCAN-D4": 8.3, "B2GP-PLYP-D3(BJ)": 8.72, "CCSD(T)": 8.69}, {"member": "Pd(OH)2 (X = OH, hydroxo)", "note": "In ωB97M-V, Pd(OH)2⁺ at the neutral's structure is a mixture of spins (⟨S²⟩ is 1.51, against 0.75 for a pure doublet), and no energy is corrected for that.", "ωB97M-V": 9.94, "PBE0-D3(BJ)": 9.86, "r²SCAN-D4": 9.78, "B2GP-PLYP-D3(BJ)": 10.24, "CCSD(T)": 10.06}, {"member": "Pd(OH)(hfac) (X = hfac, hexafluoroacetylacetonato)", "ωB97M-V": 9.51, "PBE0-D3(BJ)": 9.17, "r²SCAN-D4": 8.8, "B2GP-PLYP-D3(BJ)": 9.71}, {"member": "Pd(OH)(Me-amd) (X = Me-amd, N,N'-dimethylacetamidinato)", "note": "In the reference determinant of B2GP-PLYP-D3(BJ), Pd(OH)(Me-amd)⁺ at the neutral's structure is a mixture of spins (⟨S²⟩ is 0.91, against 0.75 for a pure doublet), which makes B2GP-PLYP-D3(BJ) less sure.", "ωB97M-V": 7.99, "PBE0-D3(BJ)": 7.82, "r²SCAN-D4": 7.6, "B2GP-PLYP-D3(BJ)": 8.17}, {"member": "Pd(OH)(dmap) (X = dmap, 1-dimethylamino-2-propoxo)", "ωB97M-V": 7.96, "PBE0-D3(BJ)": 7.67, "r²SCAN-D4": 7.37, "B2GP-PLYP-D3(BJ)": 8.06}], "agreement": {"margin": 0.05, "all methods": {"on_each_member's_sign": {"agree": 6, "disagree": 0}, "on_each_pair's_order": {"agree": 13, "disagree": 1, "too_close_to_tell": 1}}, "PBE0-D3(BJ) against ωB97M-V": {"on_each_member's_sign": {"agree": 6, "disagree": 0}, "on_each_pair's_order": {"agree": 13, "disagree": 0, "too_close_to_tell": 2}, "mean_difference": -0.185, "mean_absolute_difference_as_percent_of_the_mean_size": 2.2, "mean_absolute_difference_in_changes_between_members_as_percent_of_their_mean_size": 12.3}, "r²SCAN-D4 against ωB97M-V": {"on_each_member's_sign": {"agree": 6, "disagree": 0}, "on_each_pair's_order": {"agree": 13, "disagree": 1, "too_close_to_tell": 1}, "mean_difference": -0.383, "mean_absolute_difference_as_percent_of_the_mean_size": 4.5, "mean_absolute_difference_in_changes_between_members_as_percent_of_their_mean_size": 26.8}, "B2GP-PLYP-D3(BJ) against ωB97M-V": {"on_each_member's_sign": {"agree": 6, "disagree": 0}, "on_each_pair's_order": {"agree": 14, "disagree": 0, "too_close_to_tell": 1}, "mean_difference": 0.107, "mean_absolute_difference_as_percent_of_the_mean_size": 2.9, "mean_absolute_difference_in_changes_between_members_as_percent_of_their_mean_size": 26.7}, "CCSD(T) against ωB97M-V": {"on_each_member's_sign": {"agree": 3, "disagree": 0}, "on_each_pair's_order": {"agree": 3, "disagree": 0}, "mean_difference": 0.0767, "mean_absolute_difference_as_percent_of_the_mean_size": 2.0, "mean_absolute_difference_in_changes_between_members_as_percent_of_their_mean_size": 19.0}}}, {"quantity": "the adiabatic ionisation energy, in eV", "methods_and_checks": ["Single points in PySCF, in a triple-zeta basis with diffuse functions (quadruple zeta for CCSD(T)), on ωB97X-D3(BJ) structures, with a shared spin–orbit shift and, unless the value is vertical, zero-point energy. A member may never have been made. Each ion has the lowest form that any start reached. Other isomers weren't searched for, and may lie lower. The check that follows covers only the members that are marked as within it. On 23 measured adiabatic ionisation energies of transition metals' compounds (small oxides, carbonyls, Cp compounds and three monofluorides), ωB97M-V is off by a mean of 0.22 eV (2.9%), which passes the limit of 5% that was set beforehand, as do its trends."], "members": [{"member": "PdCp(OH) (X = Cp)", "note": "The methods disagree on the spin of PdCp(OH): the singlet is lower in B2GP-PLYP-D3(BJ), by up to 0.06 eV. The relaxed PdCp(OH) is taken as the triplet in every method.", "ωB97M-V": 7.45, "PBE0-D3(BJ)": 7.32, "r²SCAN-D4": 7.22, "B2GP-PLYP-D3(BJ)": 7.12, "CCSD(T)": 7.3}, {"member": "Pd(allyl)(OH) (X = allyl, allyl)", "ωB97M-V": 8.23, "PBE0-D3(BJ)": 8.17, "r²SCAN-D4": 8.13, "B2GP-PLYP-D3(BJ)": 8.41, "CCSD(T)": 8.47}, {"member": "Pd(OH)2 (X = OH, hydroxo)", "ωB97M-V": 9.68, "PBE0-D3(BJ)": 9.56, "r²SCAN-D4": 9.44, "B2GP-PLYP-D3(BJ)": 9.99, "CCSD(T)": 9.84}, {"member": "Pd(OH)(hfac) (X = hfac, hexafluoroacetylacetonato)", "ωB97M-V": 9.31, "PBE0-D3(BJ)": 8.98, "r²SCAN-D4": 8.68, "B2GP-PLYP-D3(BJ)": 9.46}, {"member": "Pd(OH)(Me-amd) (X = Me-amd, N,N'-dimethylacetamidinato)", "ωB97M-V": 7.57, "PBE0-D3(BJ)": 7.4, "r²SCAN-D4": 7.27, "B2GP-PLYP-D3(BJ)": 7.74}, {"member": "Pd(OH)(dmap) (X = dmap, 1-dimethylamino-2-propoxo)", "note": "In ωB97M-V the form found of Pd(OH)(dmap)⁺ lies 0.37 eV above Pd(OH) and dmap⁺ (rearranged), so it's at best metastable, and a loose complex of those would be lower.", "ωB97M-V": 7.63, "PBE0-D3(BJ)": 7.28, "r²SCAN-D4": 6.99, "B2GP-PLYP-D3(BJ)": 7.6}], "agreement": {"margin": 0.05, "all methods": {"on_each_member's_sign": {"agree": 6, "disagree": 0}, "on_each_pair's_order": {"agree": 12, "disagree": 2, "too_close_to_tell": 1}}, "PBE0-D3(BJ) against ωB97M-V": {"on_each_member's_sign": {"agree": 6, "disagree": 0}, "on_each_pair's_order": {"agree": 13, "disagree": 1, "too_close_to_tell": 1}, "mean_difference": -0.193, "mean_absolute_difference_as_percent_of_the_mean_size": 2.3, "mean_absolute_difference_in_changes_between_members_as_percent_of_their_mean_size": 12.5}, "r²SCAN-D4 against ωB97M-V": {"on_each_member's_sign": {"agree": 6, "disagree": 0}, "on_each_pair's_order": {"agree": 12, "disagree": 2, "too_close_to_tell": 1}, "mean_difference": -0.357, "mean_absolute_difference_as_percent_of_the_mean_size": 4.3, "mean_absolute_difference_in_changes_between_members_as_percent_of_their_mean_size": 23.3}, "B2GP-PLYP-D3(BJ) against ωB97M-V": {"on_each_member's_sign": {"agree": 6, "disagree": 0}, "on_each_pair's_order": {"agree": 14, "disagree": 1}, "mean_difference": 0.075, "mean_absolute_difference_as_percent_of_the_mean_size": 2.3, "mean_absolute_difference_in_changes_between_members_as_percent_of_their_mean_size": 22.7}, "CCSD(T) against ωB97M-V": {"on_each_member's_sign": {"agree": 3, "disagree": 0}, "on_each_pair's_order": {"agree": 3, "disagree": 0}, "mean_difference": 0.0833, "mean_absolute_difference_as_percent_of_the_mean_size": 2.2, "mean_absolute_difference_in_changes_between_members_as_percent_of_their_mean_size": 17.5}}}, {"quantity": "the adiabatic electron affinity, in eV", "methods_and_checks": ["Single points in PySCF, in a triple-zeta basis with diffuse functions (quadruple zeta for CCSD(T)), on ωB97X-D3(BJ) structures, with a shared spin–orbit shift and, unless the value is vertical, zero-point energy. A member may never have been made. Each ion has the lowest form that any start reached. Other isomers weren't searched for, and may lie lower. The check that follows covers only the members that are marked as within it. On 36 measured adiabatic electron affinities of transition metals' compounds (mostly oxides and carbonyls, with only two halides), ωB97M-V is off by a mean of 0.20 eV (9.8%), which passes the limit of 12% that was set beforehand, as do its trends."], "members": [{"member": "PdCp(OH) (X = Cp)", "note": "The methods disagree on the spin of PdCp(OH): the singlet is lower in B2GP-PLYP-D3(BJ), by up to 0.06 eV. The relaxed PdCp(OH) is taken as the triplet in every method.", "ωB97M-V": 1.9, "PBE0-D3(BJ)": 1.76, "r²SCAN-D4": 1.7, "B2GP-PLYP-D3(BJ)": 1.87, "CCSD(T)": 1.9}, {"member": "Pd(allyl)(OH) (X = allyl, allyl)", "ωB97M-V": 1.04, "PBE0-D3(BJ)": 0.95, "r²SCAN-D4": 0.9, "B2GP-PLYP-D3(BJ)": 0.78, "CCSD(T)": 0.9}, {"member": "Pd(OH)2 (X = OH, hydroxo)", "ωB97M-V": 2.46, "PBE0-D3(BJ)": 2.29, "r²SCAN-D4": 2.27, "B2GP-PLYP-D3(BJ)": 2.55, "CCSD(T)": 2.63}, {"member": "Pd(OH)(hfac) (X = hfac, hexafluoroacetylacetonato)", "ωB97M-V": 2.9, "PBE0-D3(BJ)": 2.74, "r²SCAN-D4": 2.63, "B2GP-PLYP-D3(BJ)": 2.87}, {"member": "Pd(OH)(Me-amd) (X = Me-amd, N,N'-dimethylacetamidinato)", "ωB97M-V": 1.45, "PBE0-D3(BJ)": 1.28, "r²SCAN-D4": 1.18, "B2GP-PLYP-D3(BJ)": 1.28}, {"member": "Pd(OH)(dmap) (X = dmap, 1-dimethylamino-2-propoxo)", "ωB97M-V": 1.57, "PBE0-D3(BJ)": 1.43, "r²SCAN-D4": 1.37, "B2GP-PLYP-D3(BJ)": 1.49}], "agreement": {"margin": 0.05, "all methods": {"on_each_member's_sign": {"agree": 6, "disagree": 0}, "on_each_pair's_order": {"agree": 15, "disagree": 0}}, "PBE0-D3(BJ) against ωB97M-V": {"on_each_member's_sign": {"agree": 6, "disagree": 0}, "on_each_pair's_order": {"agree": 15, "disagree": 0}, "mean_difference": -0.145, "mean_absolute_difference_as_percent_of_the_mean_size": 7.7, "mean_absolute_difference_in_changes_between_members_as_percent_of_their_mean_size": 4.0}, "r²SCAN-D4 against ωB97M-V": {"on_each_member's_sign": {"agree": 6, "disagree": 0}, "on_each_pair's_order": {"agree": 15, "disagree": 0}, "mean_difference": -0.212, "mean_absolute_difference_as_percent_of_the_mean_size": 11.2, "mean_absolute_difference_in_changes_between_members_as_percent_of_their_mean_size": 7.0}, "B2GP-PLYP-D3(BJ) against ωB97M-V": {"on_each_member's_sign": {"agree": 6, "disagree": 0}, "on_each_pair's_order": {"agree": 15, "disagree": 0}, "mean_difference": -0.08, "mean_absolute_difference_as_percent_of_the_mean_size": 5.8, "mean_absolute_difference_in_changes_between_members_as_percent_of_their_mean_size": 17.5}, "CCSD(T) against ωB97M-V": {"on_each_member's_sign": {"agree": 3, "disagree": 0}, "on_each_pair's_order": {"agree": 3, "disagree": 0}, "mean_difference": 0.01, "mean_absolute_difference_as_percent_of_the_mean_size": 5.7, "mean_absolute_difference_in_changes_between_members_as_percent_of_their_mean_size": 21.8}}}, {"quantity": "the peak of the total cross section for ionisation by electrons, in Å²", "methods_and_checks": ["The binary-encounter-Bethe (BEB) model, on PySCF's Hartree–Fock orbitals with its threshold moved to DFT's ionisation energy, or on G₀W₀'s levels from ωB97X-D3(BJ). Both have core potentials beyond Ne. On 1 measured peak cross section of a transition metal's compound, BEB on Hartree–Fock's levels is off by 0.30 Å² (2.0%), but that is too few to judge."], "members": [{"member": "PdCp(OH) (X = Cp)", "note": "The methods disagree on the spin of PdCp(OH): the singlet is lower in B2GP-PLYP-D3(BJ), by up to 0.06 eV. The relaxed PdCp(OH) is taken as the triplet in every method.", "BEB on Hartree–Fock's levels": 17.0, "BEB on G₀W₀'s levels": 20.6}, {"member": "Pd(allyl)(OH) (X = allyl, allyl)", "BEB on Hartree–Fock's levels": 14.1, "BEB on G₀W₀'s levels": 16.8}, {"member": "Pd(OH)2 (X = OH, hydroxo)", "BEB on Hartree–Fock's levels": 8.18, "BEB on G₀W₀'s levels": 10.3}, {"member": "Pd(OH)(hfac) (X = hfac, hexafluoroacetylacetonato)", "BEB on Hartree–Fock's levels": 20.9, "BEB on G₀W₀'s levels": 25.7}, {"member": "Pd(OH)(Me-amd) (X = Me-amd, N,N'-dimethylacetamidinato)", "BEB on Hartree–Fock's levels": 20.4, "BEB on G₀W₀'s levels": 24.8}, {"member": "Pd(OH)(dmap) (X = dmap, 1-dimethylamino-2-propoxo)", "BEB on Hartree–Fock's levels": 22.9, "BEB on G₀W₀'s levels": 27.7}], "agreement": {"BEB on G₀W₀'s levels against BEB on Hartree–Fock's levels": {"on_each_member's_sign": {"agree": 6, "disagree": 0}, "on_each_pair's_order": {"agree": 15, "disagree": 0}, "mean_difference": 3.74, "mean_absolute_difference_as_percent_of_the_mean_size": 21.7, "mean_absolute_difference_in_changes_between_members_as_percent_of_their_mean_size": 21.0}}}, {"quantity": "the mean static electronic polarisability, in Å³", "methods_and_checks": ["ωB97M-V without its VV10 term, in PySCF, with all electrons in x2c-TZVPPall and diffuse functions. The polarisability is the electronic part alone, from the dipole in small static fields. The check that follows covers only the members that are marked as within it. On 16 measured polarisabilities (of hydrides, halides, three metallocenes and OsO4), ωB97M-V is off by a mean of 0.31 Å³ (3.6%), which passes the limit of 6% that was set beforehand, as do its trends."], "members": [{"member": "PdCp(OH) (X = Cp)", "note": "The methods disagree on the spin of PdCp(OH): the singlet is lower in B2GP-PLYP-D3(BJ), by up to 0.06 eV. The relaxed PdCp(OH) is taken as the triplet in every method.", "ωB97M-V": 14.5}, {"member": "Pd(allyl)(OH) (X = allyl, allyl)", "ωB97M-V": 11.1}, {"member": "Pd(OH)2 (X = OH, hydroxo)", "ωB97M-V": 7.48}, {"member": "Pd(OH)(hfac) (X = hfac, hexafluoroacetylacetonato)", "ωB97M-V": 16.8}, {"member": "Pd(OH)(Me-amd) (X = Me-amd, N,N'-dimethylacetamidinato)", "ωB97M-V": 15.9}, {"member": "Pd(OH)(dmap) (X = dmap, 1-dimethylamino-2-propoxo)", "ωB97M-V": 16.9}]}]}